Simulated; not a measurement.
{"formula": "Ti3Al0.25Ge0.75C2", "space_group": "P6_3/mmc", "property": "random alloy", "of": {"alloy": "Ti3Al1-xGexC2", "x": 0.75}, "method": {"name": "r²SCAN on a special quasirandom cell of 96 atoms, at 0 K and without the entropy of mixing", "program": "The DFT code, and icet 4.0 for the arrangement", "known_error": "We have no test on such alloys, and in our tests on eight alloys of two metals, the mixing energy missed the measured or fitted one by 17 meV per atom on average, and by 48 in Cu–Au."}, "notes": ["In our tests two codes' mixing energies differed by up to 1.3 meV per atom, which here would be 0.04 eV in the interaction parameter.", "Neither end member was found to have moments, and the cell was calculated without spin.", "The cell holds only 4 Al atoms, so it is a rough stand-in for a random alloy.", "The distances are means over each shared site's 12 nearest atoms.", "Our list of phases has no other structure of this formula, so none was compared."], "structure": {"cell": {"a": 3.084, "c": 17.988}, "sites": [["Ti", "2a", 0, 0, 0], ["Ti", "4f", "1/3", "2/3", 0.1314], [{"Al": 0.25, "Ge": 0.75}, "2b", 0, 0, 0.25], ["C", "4f", "1/3", "2/3", 0.5714]], "relaxed_in": "r²SCAN", "starting_structure": "one between the relaxed Ti3AlC2 and Ti3GeC2, both begun in the structure of Ti3AlC2, which is a calculated one from the Materials Project"}, "values": {"mixing_energy_meV_per_atom": -4.3, "interaction_parameter_eV_per_shared_site": -0.139, "formation_energy_eV_per_atom": -0.939, "density_g_per_cm3": 5.13, "volume_Å3_per_atom": 12.35, "volume_above_vegards_law_percent": -0.2, "mean_nearest_neighbour_distances_Å": {"Ti–Al": 2.8, "Ti–Ge": 2.77, "Al–Al": 3.04, "Al–Ge": 3.04, "Ge–Ge": 3.12}}, "ground_state": {"method": "r²SCAN", "program": "dft", "energy_above_hull_meV_per_atom": 0}, "notes_on_the_results": {"notes": ["The mixing energy takes the end members on the cell's own k-points, and would be −4.2 meV per atom with them on their usual meshes. In our tests on small cells of metals, the k-points left errors of up to 4 meV per atom in the mixing energy.", "The structure is the supercell's average, in Ti3AlC2's symmetry, and the atoms lie up to 0.16 Å from its sites. A learned potential took the relaxation's first steps, and DFT finished it.", "The formation energy is relative to ω-Ti (lower in r²SCAN than its usual form), fcc Al, diamond Ge and graphite."]}, "run_times": {"this_property": ["r²SCAN single point, 12 runs (12 atoms): from 9 s (288 k-points, light settings) to 21 s (576 k-points) on 4 vCPUs, summing to 2.9 min.", "r²SCAN single point (96 atoms, 72 k-points): 3.2 min on 16 vCPUs (AMD EPYC).", "r²SCAN relaxation, 3 runs: from 5 s (12 atoms, 288 k-points, 5 steps) to 6.0 min (96 atoms, 50 k-points, 4 steps) on 16 vCPUs (AMD EPYC), summing to 6.2 min.", "r²SCAN single point with band energies, 2 runs (12 atoms, 507 k-points, bands at 153 k-points): 7 to 8 s each on 16 vCPUs (AMD EPYC).", "The learned potential PET-MAD, first guess at the structure, which DFT may not use (12 atoms): 9 s on 4 vCPUs (AMD EPYC).", "The learned potential PET-MAD, relaxations of the shaken end members, with the choice of their supercell (96 atoms): 50 s on 4 vCPUs (AMD EPYC).", "icet and the learned potential PET-MAD, search for a special quasirandom structure, and its relaxation to start DFT from (96 atoms): 51 s on 4 vCPUs (AMD EPYC).", "Together these used 2.9 vCPU-hours.", "Its runs, timed or not, include those on its pure end members."]}}